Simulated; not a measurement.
{"formula": "La4N2S", "space_group": "C2/m", "property": "electric field gradients and quadrupole couplings", "method": {"name": "r²SCAN", "program": "dft", "known_error": "In our tests on 74 crystals, 83 quadrupole couplings of various elements lay typically 10% from the measured ones, and within 25% four times in five, though small ones can be far off."}, "notes": ["The gradients are for atoms at rest. Vzz is the tensor's principal value of largest size. A coupling is the size of eQVzz/h, for the isotope's tabulated quadrupole moment Q (Stone, IAEA, INDC(NDS)-0833, 2021). A site's number counts its element's sites in the structure's order."], "caution": "Some of these results are doubtful; see the notes after them.", "values": {"sites": {"La1": {"Vzz_1e21_V_per_m2": -13.8, "asymmetry": 0.39, "isotope": "139La", "quadrupole_coupling_size_MHz": 68.8, "highest_NQR_line_MHz": 14.5}, "La2": {"Vzz_1e21_V_per_m2": -11.8, "asymmetry": 0.82, "isotope": "139La", "quadrupole_coupling_size_MHz": 58.9, "highest_NQR_line_MHz": 11.7}, "N": {"Vzz_1e21_V_per_m2": 0.51, "asymmetry": 0.9, "Vzz_axis": "at 27° to its shortest bond (to La)", "isotope": "14N", "quadrupole_coupling_size_MHz": 0.253, "highest_NQR_line_MHz": 0.247}, "S": {"Vzz_1e21_V_per_m2": 1.18, "asymmetry": 0.49, "isotope": "33S", "quadrupole_coupling_size_MHz": 1.99, "highest_NQR_line_MHz": 1.03}}}, "structure": {"cell": {"a": 15.113, "b": 3.722, "c": 6.572, "beta": 114.14}, "sites": [["La", "4i", 0.1499, 0, 0.819], ["La", "4i", 0.3555, 0, 0.6869], ["N", "4i", 0.2524, 0, 0.2672], ["S", "2a", 0, 0, 0]], "relaxed_in": "r²SCAN", "starting_structure": "a calculated one from the Alexandria database"}, "ground_state": {"method": "r²SCAN", "program": "dft", "energy_above_hull_meV_per_atom": 72, "magnetic_order": "none"}, "notes_on_the_results": {"notes": ["By Löwdin's projections, N's p orbital along the axis of Vzz holds 1.34 electrons, and the two across it 1.36 each on average. These counts move charge from anions to cations, so they compare only between sites with like neighbours, and to about 0.03 electron. In our tests an imbalance of under 0.2 electron followed the gradient poorly.", "At La1, La2 and S, a coarser mesh of k-points may change the gradient by up to a quarter, or by 0.04 × 10²¹ V/m² where it is small.", "Where the asymmetry is near 1, Vzz's sign and axis say little."]}, "run_times": {"this_property": ["r²SCAN single point with electric field gradients, 2 runs (7 atoms): 14 s (1,296 k-points) and 29 s (3,024 k-points) on 16 vCPUs (AMD EPYC).", "r²SCAN single point (7 atoms, 588 k-points): 11 s on 16 vCPUs (AMD EPYC).", "Together these used 14 vCPU-minutes."]}}